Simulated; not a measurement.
{"formula": "Ru2NbGa", "space_group": "P4/mmm", "property": "orbital make-up of the electronic states", "method": {"name": "r²SCAN, with Löwdin's projections of the states", "program": "our DFT code", "known_error": "In our tests on 61 crystals, our DFT code and VASP agreed within 0.05 eV on a centre and 1 point on a share nine times in ten, but another choice of orbitals often changes a share by 10 to 60% of itself, and typically moves a centre by 0.1 eV, or by 0.3 for an early metal's d and 0.7 for a metal's p."}, "notes": ["Our DFT code projects the states on free atoms' orbitals, made orthogonal by Löwdin's method, and our own script averages over energy, so counts and shares are approximate.", "A shell's centre is the mean energy of the middle 80% of its filled states, over all its element's atoms, and its marks are the means around their 10% and 90% points. Its count includes its share of the bonds, so a formally empty shell has one too.", "Energies are from the Fermi level, and states are counted down to −12 eV, or −17 for Nb 4d, Ga 4s and Ga 4p. A shell may have gaps between its marks, so its centre is a mean and needn't be a level. Weight in a distant band can pull a mark far out, and the centre too.", "Densities of states are of both spins, and are converged to about 5%, except beside narrow peaks and in dips. Those at the Fermi level are averaged over about 0.1 eV, so beside a steep edge they take in its tail.", "The rest of the states lies in shells that aren't named, such as most elements' outer s, or in no orbital, as between the atoms. Most metals' empty p shells aren't projected on, so their neighbours' counts and shares take in part of that weight."], "structure": {"cell": {"a": 3.123, "c": 6.017}, "sites": [["Ru", "2g", 0, 0, 0.2554], ["Nb", "1c", 0.5, 0.5, 0], ["Ga", "1d", 0.5, 0.5, 0.5]], "relaxed_in": "r²SCAN", "starting_structure": "a calculated one from the Open Quantum Materials Database"}, "values": {"filled_shells": {"Ru 4d": {"electrons_per_atom": 7.3, "centre_eV": -3.12, "lower_mark_eV": -5.2, "upper_mark_eV": -1.4}, "Nb 4d": {"electrons_per_atom": 3.9, "centre_eV": -3.72, "lower_mark_eV": -5.4, "upper_mark_eV": -1.5}, "Ga 4s": {"electrons_per_atom": 1.0, "centre_eV": -7.96, "lower_mark_eV": -9.8, "upper_mark_eV": -3.8}, "Ga 4p": {"electrons_per_atom": 2.1, "centre_eV": -4.26, "lower_mark_eV": -7.5, "upper_mark_eV": -1.5}}, "states_at_the_fermi_level_per_eV_per_atom": 0.37, "mean_states_per_eV_per_atom_in_ranges_from_the_fermi_level": {"−1.5 to 0 eV": 0.43, "−0.3 to 0 eV": 0.23, "0 to 0.3 eV": 0.52, "0 to 1.5 eV": 0.95}, "shares_at_the_fermi_level_percent": {"Nb 4d": 48, "Ru 4d": 43, "Ga 4p": 3, "Ga 4s": 2, "the rest": 4}, "states_at_the_fermi_level_per_eV_per_atom_of_its_element": {"Ru 4d": 0.32, "Nb 4d": 0.72, "Ga 4s": 0.029, "Ga 4p": 0.039}}, "ground_state": {"method": "r²SCAN", "program": "our DFT code", "energy_above_hull_meV_per_atom": 108, "magnetic_order": "none"}, "notes_on_the_results": {"notes": ["Within 1.5 eV of the Fermi level the density of states, per eV and atom and averaged over about 0.1 eV, is highest (1.33) at +1.40 eV. Within 1.5 eV of the Fermi level it is lowest (0.10) at −0.40 eV.", "The remaining notes are on the crystal's structure and ground state.", "The crystal lies 108 meV per atom above another structure of this formula, one from the Materials Project in space group Fm-3m."]}, "run_times": {"this_property": ["Our DFT code, r²SCAN single point with density of states (4 atoms, 726 k-points, 4,851-point k-mesh for the density of states): 12 s on 4 vCPUs (AMD EPYC)."]}}